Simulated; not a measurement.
{"material": "amorphous W₇₄P₁₈Pt₈", "nominal_atomic_percent": {"P": 18.0, "Pt": 8.0, "W": 74.0}, "how_its_cells_were_made": "The learned potential PET-MAD-S 1.6 cooled 6 melts of about 100 atoms (starting temperature 2900 to 3600 K) at 32 to 40 K/ps, with its pressure corrected to DFT's, to 45% of their starting temperature, and then to 300 K in a few ps. VASP, in r²SCAN at one k-point, without spin, then relaxed each glass's atoms and volume at 0 K. So fast a quench leaves more disorder than a real glass has, and the composition may really crystallise or unmix.", "cell": "Number 5 of 6. One cell's values scatter about the glass's.", "atoms_in_the_cell": {"P": 18, "Pt": 8, "W": 74}, "structure": {"method": "A learned potential's quench, relaxed in r²SCAN by VASP.", "cubic_cell_side_angstrom": 11.59, "positions_angstrom": {"P": [[0.19, 2.01, 3.77], [2.84, 3.47, 11.36], [6.29, 1.25, 7.08], [9.46, 11.04, 8.37], [11.37, 5.84, 5.77], [10.96, 4.84, 10.27], [7.76, 4.86, 8.21], [4.36, 4.99, 8.98], [3.13, 0.81, 7.32], [2.91, 11.13, 10.94], [0.02, 8.13, 11.41], [5.36, 1.91, 10.42], [0.41, 5.44, 2.51], [5.81, 4.77, 3.04], [5.78, 8.87, 2.98], [3.69, 8.15, 0.88], [6.56, 7.77, 6.61], [2.07, 9.82, 2.95]], "Pt": [[3.57, 1.37, 5.09], [10.78, 8.64, 2.67], [6.07, 0.77, 1.8], [0.99, 6.74, 9.33], [9.59, 8.94, 4.99], [7.83, 7.5, 0.08], [5.68, 3.13, 5.69], [0.83, 3.58, 7.03]], "W": [[6.02, 3.22, 8.56], [6.71, 1.03, 4.38], [10.32, 3.68, 2.78], [1.71, 6.25, 4.29], [3.44, 6.13, 11.08], [10.31, 4.93, 7.98], [4.45, 10.93, 3.36], [2.02, 3.57, 4.54], [7.23, 3.04, 11.36], [7.93, 5.13, 1.72], [1.13, 11.58, 8.59], [2.08, 0.65, 2.89], [2.08, 4.42, 9.18], [3.09, 1.74, 9.54], [4.28, 2.92, 3.18], [1.44, 7.63, 1.69], [3.8, 1.46, 0.82], [7.41, 0.72, 9.21], [10.32, 3.72, 5.42], [1.18, 1.19, 0.0], [2.26, 6.12, 6.85], [10.24, 6.3, 0.98], [8.31, 0.5, 0.26], [3.76, 10.36, 8.61], [7.89, 4.08, 4.31], [3.46, 3.45, 7.15], [11.18, 10.48, 6.6], [6.28, 9.8, 8.11], [8.46, 10.96, 3.06], [0.85, 8.5, 5.03], [3.63, 7.99, 3.42], [10.52, 1.53, 7.49], [8.78, 8.84, 7.5], [10.67, 0.85, 1.8], [0.94, 1.1, 5.85], [7.27, 7.21, 8.92], [4.17, 5.27, 4.81], [6.5, 6.73, 4.28], [3.13, 5.34, 2.19], [0.29, 2.57, 9.51], [8.61, 5.18, 10.51], [11.45, 10.89, 3.83], [5.58, 6.79, 1.54], [8.09, 9.73, 10.09], [11.21, 9.52, 9.4], [10.45, 0.35, 10.39], [9.02, 2.77, 9.42], [8.59, 6.21, 6.23], [9.71, 9.72, 0.54], [2.52, 10.36, 5.59], [2.37, 8.77, 10.51], [5.42, 8.53, 10.71], [5.08, 11.02, 6.11], [8.24, 2.88, 6.76], [4.06, 8.07, 6.07], [8.18, 11.46, 6.35], [1.1, 5.09, 0.21], [10.14, 3.01, 0.26], [5.02, 3.97, 0.87], [0.72, 10.35, 0.8], [6.84, 9.85, 1.08], [1.79, 8.85, 7.74], [9.86, 7.38, 9.81], [4.07, 7.44, 8.72], [9.74, 6.27, 3.84], [6.88, 9.51, 5.02], [8.2, 8.11, 2.65], [8.1, 2.28, 2.33], [11.04, 7.63, 7.26], [5.6, 5.63, 7.01], [5.46, 11.17, 10.75], [1.37, 3.06, 1.84], [6.03, 5.63, 10.69], [9.62, 1.26, 4.63]]}}, "density": {"method": "The volume that VASP's r²SCAN gave after the learned potential's quench.", "known_error": "Against 31 measured amorphous metals it was 3% high on average, and its root-mean-square error in a change was 9%.", "g_per_cm3": 16.8}, "resistivity": {"method": "Calculated by the Kubo–Greenwood formula, in r²SCAN without spin, by our plane-wave PAW DFT code, at 500 eV on a shifted 3×3×3 mesh. The formula's delta function is broadened to a half-width of 0.1 eV at 1/e of its height. The conductivity is averaged over the axes. The structure is VASP's relaxed one, with no thermal motion, so the temperature enters only by the Fermi function. Spin–orbit coupling, localisation beyond the cell, and a real sample's impurities, voids and surfaces are left out.", "known_error": "It narrowly missed our bar on 93 measured amorphous metals with under 40% of Mn, Fe and Co. It was about 10% low on average, and the root-mean-square error of the logarithm was 26% (32% among films), against 53% for one constant. By a split made afterwards, the 71 that are based on transition metals give 21% against 28%, with 83% of clearly different pairs in the right order, where our bar is 85%. All ten that measure over 300 µΩ cm came out at 0.4 to 0.7 of that. Only one of the 93 held nitrogen, and none was a boride or phosphide of an early transition metal.", "cautions": ["Some of these results are doubtful; see the notes after them."], "at_300_k_microohm_cm": 169.0, "at_other_broadenings_microohm_cm": {"0.05 eV": 183.0, "0.2 eV": 158.0, "0.4 eV": 151.0}, "notes_on_the_results": {"cautions": ["In this cell, the program found no broadening at which the conductivity is level at 300 K.", "Among the checked alloys that were calculated at 100 to 200 µΩ cm, one constant did as well as this method (22%), so a small difference from another such alloy may not be real."]}}, "density_of_states": {"method": "Our sums over the same levels, in r²SCAN without spin, by our plane-wave PAW DFT code, each broadened by exp(−x²/s²) with s = 0.15 eV, and counting both spins.", "known_error": "It wasn't checked against measurements. A measured Sommerfeld coefficient is larger than the bare one, by the electrons' coupling to vibrations and spins.", "at_the_fermi_level_per_ev_and_atom": 0.56}, "run_times": ["r²SCAN ground state and Kubo–Greenwood sums in our DFT code (100 atoms): 345 s on 16 vCPUs (AMD EPYC)."]}